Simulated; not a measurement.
{"guest": "P", "face": "Rh(211)", "about": "P on the face and between the atoms under it. That bears on whether it gathers at the face of a growing film of Rh, or is buried in it. The face was cut from the crystal with a = 3.81 Å. It has (111) terraces three atoms wide, between (100) steps. In r²SCAN+rVV10 a thinner clean slab has a lower magnetic state, which isn't used.", "coverage": "1 P atom in the cell, or 1.4 on each nm²", "method": "Plane-wave PAW DFT in VASP 6.6.1, with its usual datasets at 450 eV. rev-vdW-DF2 made the structures, from the proposals of the learned potential PET-MAD. RPBE, BEEF-vdW and r²SCAN+rVV10 are single points on those, with all lengths scaled to each one's own lattice. The face is an ideal one, in a small cell with no other defect, and energies are electronic unless they say otherwise. The slab is Rh56, 10.0 Å thick with its lowest 16 atoms held, in a cell of 0.71 nm² by 23.6 Å. Its k-mesh is 3×3 for structures and 4×4 shifted for energies, which are extrapolated from a Gaussian smearing of 0.2 eV, and have a dipole correction. The slab's runs have no spin, and each state was tested for a magnet from one start in rev-vdW-DF2. Against rev-vdW-DF2's, lengths are +1.2% in RPBE, +1.2% in BEEF-vdW, -0.3% in r²SCAN+rVV10. A depth is measured from the surface that a ball of radius 4 Å traces as it rolls over the film's nuclei. An atom is on the face where that is negative, shallow down to 2.15 Å, and deep from there to 4.3 Å.", "search": "PET-MAD relaxed 185 starts of the atom, on the face and under it, and found 15 minima that leave the other atoms on their sites. DFT relaxed the lowest few of each zone. A zone's state is the lowest that ended there. Any structure in which whole planes of the film had slid was set aside, even if lower, since these values are for the unfaulted film. PET-MAD then tried 96 bands between near minima, and 48 pushes of the atom. A top is the highest saddle that DFT converged on the lowest route that was found between two states, and was followed down on both sides. A route may begin at any site on the face whose depth is less than −0.8 Å, since moves along the face are taken to be easier. A lower state or route may exist, and a hop this near the face needn't have the bulk's barrier. Last, as a test, each buried state with a film atom over 0.6 Å off its clean site was shaken at random, by about 0.08 Å an atom, and relaxed again. One such shake can miss an unstable state.", "known_errors": ["Our check against measurements, mostly quoted ones, had only lone atoms in pure metals, with no halogen and only two on a lattice site. It added the interstitials' zero-point energies. For the deepest H's energy against the enthalpy of solution in the bulk, in 14 cases (H), rev-vdW-DF2 was off by a mean 0.11 eV (24% of their mean size), and by 21% in the changes between them, which met our mark. The first figure is 42% in RPBE, 52% in BEEF-vdW and 23% in r²SCAN+rVV10. For the face's state against the deepest, beside the enthalpy of segregation, in 15 cases (C, S, Si and H), rev-vdW-DF2 was off by a mean 0.29 eV (23% of their mean size), and by 56% in the changes between them, which missed our mark. The first figure is 25% in RPBE, 25% in BEEF-vdW and 30% in r²SCAN+rVV10. Those on a lattice site were off by 0.70 eV (50%) and 0.75 eV (79%), against measurements that we had marked beforehand as weak.", "For the barriers against measured ones, most of which are of diffusion in the bulk and were set beside the inner hop's, in 15 cases (C, H, N and O), rev-vdW-DF2 was off by a mean 0.24 eV (18% of their mean size), and by 34% in the changes between them, which missed our mark. The first figure is 17% in RPBE, 19% in BEEF-vdW and 19% in r²SCAN+rVV10.", "In random samples, the differences between a case's states and tops moved by a mean 0.01 eV (1% of their mean size) and at most 0.10 eV, in 174 cases, with two more k-points each way in rev-vdW-DF2. Lone atoms' formation energies then moved by a mean 0.01 eV (1% of their mean size) and at most 0.14 eV, in 171 cases. The Bader charges' grid wasn't tested.", "Our DFT code, a second code with its own datasets, differed on the energies between states and tops by a mean 0.02 eV (1% of their mean size) and at most 0.14 eV, in 122 cases, and in r²SCAN+rVV10 by a mean 0.02 eV (1% of their mean size) and at most 0.15 eV, in 122 cases. It didn't repeat the formation energies.", "On lattice sites, a larger slab moved those differences in rev-vdW-DF2 by a mean 0.11 eV (13% of their mean size) and at most 0.53 eV, in 18 cases, and the formation energies by a mean 0.09 eV (5% of their mean size) and at most 0.59 eV, in 20 cases.", "Between the atoms, a larger slab moved those differences in rev-vdW-DF2 by a mean 0.08 eV (4% of their mean size) and at most 0.37 eV, in 9 cases, and the formation energies by a mean 0.05 eV (4% of their mean size) and at most 0.20 eV, in 9 cases.", "With three times the starts, on the same potential, 1 of 119 states and 1 of 15 tops were new or over 0.05 eV lower."], "states": {"on the face": {"formation_energy_eV": {"from": "PH3 less 3/2 H2, in the gas", "rev-vdW-DF2": -2.96, "RPBE": -2.41, "BEEF-vdW": -2.65, "r²SCAN+rVV10": -3.05, "range": "0.64 eV, 23% of their mean size", "signs": "agree"}, "in_rev-vdW-DF2": {"depth_Å": -1.43, "height_over_the_clean_face's_outermost_atoms_Å": 0.41, "nearest_neighbours_Å": {"Rh": [2.32, 2.32, 2.4, 2.4, 2.57]}, "bader_charge_e": 0.05, "largest_move_of_a_film_atom_Å": 0.15, "strain_energy_of_the_film_without_its_guests_on_the_structures_mesh_eV": 0.16, "wavenumbers_cm-1": "204 245 291", "it_and_its_neighbours_Å": "P 0.00 0.00 0.41; Rh -0.69 -1.23 -1.43; Rh 1.07 0.92 -1.43; Rh -0.66 2.28 0.05; Rh -2.37 0.19 0.05; Rh 1.84 -1.50 -0.58"}}, "shallow": "No minimum was found that leaves the other atoms on their sites. DFT's starts there ended 4 with one of the film's atoms moved by over 1.5 Å. The lowest structure at that depth, with one of the film's atoms moved by over 1.5 Å, lies +1.45 eV from the state on the face, in rev-vdW-DF2 on the structures' mesh.", "deep": {"formation_energy_eV": {"from": "PH3 less 3/2 H2, in the gas", "rev-vdW-DF2": 0.41, "RPBE": 0.61, "BEEF-vdW": 0.35, "r²SCAN+rVV10": 0.39, "range": "0.26 eV, 59% of their mean size", "signs": "agree"}, "energy_over_that_on_the_face_eV": {"rev-vdW-DF2": 3.37, "RPBE": 3.02, "BEEF-vdW": 3.0, "r²SCAN+rVV10": 3.44, "range": "0.44 eV, 14% of their mean size", "signs": "agree"}, "in_rev-vdW-DF2": {"depth_Å": 3.61, "height_over_the_clean_face's_outermost_atoms_Å": -4.38, "nearest_neighbours_Å": {"Rh": [2.17, 2.25, 2.25, 2.34, 2.34]}, "bader_charge_e": 0.27, "largest_move_of_a_film_atom_Å": 1.49, "strain_energy_of_the_film_without_its_guests_on_the_structures_mesh_eV": 3.16, "wavenumbers_cm-1": "244 294 460", "it_and_its_neighbours_Å": "P 0.00 0.00 -4.38; Rh 0.43 -0.35 -2.27; Rh 1.17 0.85 -6.11; Rh -0.60 -1.31 -6.11; Rh -0.59 2.26 -4.50; Rh -2.33 0.13 -4.50"}}}, "barriers": {"rates": "By transition-state theory for one atom, at kT/h over the highest in free energy of the top and the two states, with no tunnelling or count of equivalent paths. Only that atom vibrates, harmonically and as in rev-vdW-DF2, with modes under 50 cm⁻¹ raised to that. At a top it has the two modes across its own motion.", "°C": [200, 300, 400], "from the face to the deep state": {"route": "PET-MAD's route has 8 saddles, of which DFT tried the highest 4. DFT tried the tops of 3 routes.", "inward": {"barrier_eV": {"rev-vdW-DF2": 4.1, "RPBE": 3.6, "BEEF-vdW": 3.51, "r²SCAN+rVV10": 4.19, "range": "0.68 eV, 18% of their mean size"}, "rev-vdW-DF2_zero_point_change_to_the_top_eV": 0.01, "rev-vdW-DF2_prefactor_at_300_°C_per_s": "2.5e+12", "log10_rate_constant_per_s": {"rev-vdW-DF2": [-31.4, -23.8, -18.4], "RPBE": [-26.0, -19.3, -14.6], "BEEF-vdW": [-25.1, -18.6, -14.0], "r²SCAN+rVV10": [-32.3, -24.5, -19.0], "range": [7.2, 5.9, 5.0]}}, "outward": {"no_single_barrier_or_rate": "In rev-vdW-DF2 on the structures' mesh, the route passes a minimum 0.45 eV under this state, at a depth of 2.3 Å, from which it has to climb 1.19 eV. That minimum would hold the atom, and the top's height wouldn't give the time that this way takes.", "top_over_this_state_eV": {"rev-vdW-DF2": 0.73, "RPBE": 0.58, "BEEF-vdW": 0.52, "r²SCAN+rVV10": 0.75, "range": "0.23 eV, 36% of their mean size"}}, "top_in_rev-vdW-DF2": {"depth_Å": 3.27, "height_over_the_clean_face's_outermost_atoms_Å": -4.06, "nearest_neighbours_Å": {"Rh": [2.14, 2.17, 2.17, 2.18, 2.18, 2.46]}, "bader_charge_e": 0.5, "largest_move_of_a_film_atom_Å": 0.86, "strain_energy_of_the_film_without_its_guests_on_the_structures_mesh_eV": 3.18, "wavenumbers_cm-1": "438 451", "it_and_its_neighbours_Å": "P 0.00 0.00 -4.06; Rh 0.80 -0.66 -2.19; Rh 1.63 0.58 -5.37; Rh -0.24 -1.71 -5.37; Rh -0.26 2.11 -3.59; Rh -2.12 -0.17 -3.59; Rh -1.10 0.90 -6.07"}, "minima_on_its_two_sides_in_rev-vdW-DF2": {"outer": {"is": "deep", "depth_Å": 3.22, "eV_against_the_top_on_the_structures_mesh": -0.27}, "inner": {"is": "deep", "depth_Å": 3.35, "eV_against_the_top_on_the_structures_mesh": -0.29}}}}, "doubts": ["Some of these results are doubtful; see the notes after them."], "notes_on_the_results": {"doubts": ["The deep state has one of the film's atoms 1.5 Å off its site, so its energy includes that rearrangement.", "The deep state isn't the lowest that was found. A structure with one of the film's atoms moved by over 1.5 Å lies 0.45 eV lower, in rev-vdW-DF2 on the structures' mesh, and such structures weren't sought for themselves.", "The top before the deep state may be too high, as another route couldn't be settled in DFT. The search hadn't ended after 100 DFT calculations."]}, "run_times": ["rev-vdW-DF2 single points on a crystal at several volumes in VASP (1 atoms): 361 s on 16 vCPUs (AMD EPYC).", "RPBE single points on a crystal at several volumes in VASP (1 atoms): 28 s on 16 vCPUs (Intel Xeon).", "BEEF-vdW single points on a crystal at several volumes in VASP (1 atoms): 242 s on 16 vCPUs (Intel Xeon).", "r²SCAN+rVV10 single points on a crystal at several volumes in VASP (1 atoms): 82 s on 16 vCPUs (AMD EPYC).", "a search with the learned potential PET-MAD, 5 runs (56 to 57 atoms): 21 to 7,676 s each on 16 vCPUs (AMD EPYC, Intel Xeon).", "rev-vdW-DF2 relaxation of a slab in VASP, with the learned potential PET-MAD choosing the steps, 16 runs (56 to 57 atoms): 1,210 to 3,023 s each on 16 vCPUs (AMD EPYC, Intel Xeon).", "rev-vdW-DF2 single point on a slab in VASP, with Bader's charges by critic2, 4 runs (56 to 57 atoms): 820 to 1,439 s each on 16 vCPUs (AMD EPYC, Intel Xeon).", "RPBE, BEEF-vdW and r²SCAN+rVV10 single points on a slab in VASP, 4 runs (56 to 57 atoms): 3,254 to 6,302 s each on 16 vCPUs (AMD EPYC, Intel Xeon).", "rev-vdW-DF2 test for spin in VASP (56 atoms): 4,342 s on 16 vCPUs (AMD EPYC).", "rev-vdW-DF2 test for spin, force constants of a guest, and single point without it in VASP, 3 runs (57 atoms): 9,600 to 14,411 s each on 16 vCPUs (AMD EPYC).", "rev-vdW-DF2 search for a saddle in VASP, with the learned potential PET-MAD choosing the steps, 9 runs (57 atoms): 2,301 to 5,566 s each on 16 vCPUs (AMD EPYC, Intel Xeon).", "rev-vdW-DF2 relaxations from a saddle's two sides in VASP, with the learned potential PET-MAD choosing the steps, 2 runs (57 atoms): 4,745 to 5,156 s each on 16 vCPUs (AMD EPYC).", "rev-vdW-DF2 band between two minima in VASP, with the learned potential PET-MAD choosing the steps (57 atoms): 29,021 s on 32 vCPUs (AMD EPYC).", "rev-vdW-DF2 relaxation of a molecule, and its single points in four functionals, in VASP, 2 runs (2 to 4 atoms): 132 to 197 s each on 16 vCPUs (AMD EPYC)."]}